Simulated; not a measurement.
{"formula": "Sc4Te4Se", "space_group": "C2/m", "property": "orbital make-up of the electronic states", "method": {"name": "r²SCAN+rVV10, with Löwdin's projections of the states", "program": "our DFT code", "known_error": "In our tests on 61 crystals, our DFT code and VASP agreed within 0.05 eV on a centre and 1 point on a share nine times in ten, but another choice of orbitals often changes a share by 10 to 60% of itself, and typically moves a centre by 0.1 eV, or by 0.3 for an early metal's d and 0.7 for a metal's p."}, "notes": ["Our DFT code projects the states on free atoms' orbitals, made orthogonal by Löwdin's method, and our own script averages over energy, so counts and shares are approximate.", "A shell's centre is the mean energy of the middle 80% of its filled states, over all its element's atoms, and its marks are the means around their 10% and 90% points. Its count includes its share of the bonds, so a formally empty shell has one too.", "Energies are from the Fermi level, and states are counted down to −17 eV. A shell may have gaps between its marks, so its centre is a mean and needn't be a level. Weight in a distant band can pull a mark far out, and the centre too.", "Densities of states are of both spins, and are converged to about 5%, except beside narrow peaks and in dips. Those at the Fermi level are averaged over about 0.1 eV, so beside a steep edge they take in its tail.", "The rest of the states lies in shells that aren't named, such as most elements' outer s, or in no orbital, as between the atoms. Most metals' empty p shells aren't projected on, so their neighbours' counts and shares take in part of that weight.", "The d shell of Sc is wide enough to take in part of the neighbours' states, so its weight in the filled states and at the Fermi level can be too high.", "These states are calculated without spin–orbit coupling, which would split Se 4p and Te 5p."], "structure": {"cell": {"a": 13.486, "b": 4.03, "c": 9.951, "beta": 120.02}, "sites": [["Sc", "4i", 0.1933, 0, 0.2946], ["Sc", "4i", 0.4088, 0, 0.0919], ["Te", "4i", 0.1946, 0, 0.7972], ["Te", "4i", 0.4024, 0, 0.5967], ["Se", "2a", 0, 0, 0]], "relaxed_in": "r²SCAN+rVV10", "starting_structure": "a calculated one from the Alexandria database"}, "values": {"filled_shells": {"Sc 3d": {"electrons_per_atom": 1.9, "centre_eV": -3.06, "lower_mark_eV": null, "upper_mark_eV": -0.3}, "Te 5s": {"electrons_per_atom": 1.8, "centre_eV": -11.97, "lower_mark_eV": -12.6, "upper_mark_eV": -10.6}, "Te 5p": {"electrons_per_atom": 4.6, "centre_eV": -3.53, "lower_mark_eV": -5.3, "upper_mark_eV": -2.1}, "Se 4p": {"electrons_per_atom": 4.7, "centre_eV": -5.24, "lower_mark_eV": -6.1, "upper_mark_eV": -3.8}}, "states_at_the_fermi_level_per_eV_per_atom": 0.44, "mean_states_per_eV_per_atom_in_ranges_from_the_fermi_level": {"−1.5 to 0 eV": 0.17, "−0.3 to 0 eV": 0.37, "0 to 0.3 eV": 0.52, "0 to 1.5 eV": 1.19}, "shares_at_the_fermi_level_percent": {"Sc 3d": 84, "Te 5p": 9, "Se 4p": 1, "the rest": 6}, "states_at_the_fermi_level_per_eV_per_atom_of_its_element": {"Sc 3d": 0.84, "Te 5s": 0.003, "Te 5p": 0.085, "Se 4p": 0.028}}, "ground_state": {"method": "r²SCAN+rVV10", "program": "our DFT code", "energy_above_hull_meV_per_atom": 33, "magnetic_order": "none"}, "notes_on_the_results": {"notes": ["Part of Sc 3d lies far down, among the s bands, which pull its lower mark down to −7.8 eV, so that isn't given as a value.", "Within 1.5 eV of the Fermi level the density of states, per eV and atom and averaged over about 0.1 eV, is highest (2.46) at +1.40 eV. Within 1.5 eV of the Fermi level it is lowest (0.015) at −1.05 eV."]}, "run_times": {"this_property": ["Our DFT code, r²SCAN+rVV10 single point with density of states (9 atoms, 10×10×10 k-mesh, 18×18×18 k-mesh for the density of states): 2.3 min on 16 vCPUs (AMD EPYC)."]}}